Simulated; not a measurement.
{"formula": "Ca2ZrS4", "space_group": "Pbam", "property": "surface energy and band edges", "of": {"face": "(1 0 0)", "termination": "S, with S at 0.82 Å and Ca at 1.01 Å beneath it as cut"}, "method": {"name": "r²SCAN on a slab, with HSE06 for the band edges that are marked so", "program": "dft", "known_error": "In our tests on ten faces, ionisation energies were on average 0.4 eV off in HSE06 and 0.8 in r²SCAN, and up to 1.1 and 1.7 too low (MgO), and seven faces' affinities 0.3 and 0.4 eV off on average, and up to 0.9 and 1.2; the surface energy is untested."}, "notes": ["The cut parts a slightly buckled plane of atoms, and a face that ends in the whole plane can have very different values.", "The cut breaks 17.5 Ca–S (2.79 to 2.97 Å) bonds per nm², for the two new faces together.", "The slab is bare and stoichiometric. A learned potential (PET-OMat) chose its cut and starting positions, from which r²SCAN relaxed it, with its middle held. A reconstruction may have been missed.", "The remaining notes are on the crystal's structure and ground state.", "The gap in r²SCAN is typically 20 to 30% too narrow, by our tests."], "caution": "Some of these results are doubtful; see the notes after them.", "structure": {"cell": {"a": 6.999, "b": 11.764, "c": 3.888}, "sites": [["Ca", "4g", 0.0943, 0.3169, 0], ["Zr", "2b", 0, 0, 0.5], ["S", "4g", 0.238, 0.0453, 0], ["S", "4h", 0.1213, 0.7965, 0.5]], "relaxed_in": "r²SCAN", "starting_structure": "a calculated one from the Alexandria database", "slab": {"atoms": 42, "thickness_A": 21.0, "surface_cell": {"a": 3.89, "b": 11.76, "gamma": 90.0}}}, "values": {"surface_energy_J_per_m2": 0.82, "ionisation_energy_eV": 5.74, "electron_affinity_eV": 4.13, "ionisation_energy_hse06_eV": 6.1, "electron_affinity_hse06_eV": 3.94, "gap_at_face_eV": 1.6, "tensile_surface_stress_averaged_over_directions_N_per_m": 0.1, "outer_atoms_move_out_from_slab_middle_A": {"S": -0.1}}, "ground_state": {"method": "r²SCAN", "program": "dft", "energy_above_hull_meV_per_atom": 23, "magnetic_order": "none"}, "notes_on_the_results": {"notes": ["The surface stress isn't converged with thickness: a thinner slab gives -0.2 N/m.", "The remaining notes are on the crystal's structure and ground state.", "Another structure of this formula, one from our own calculations in space group Cmmm, lies 21 meV per atom below the crystal."]}, "run_times": {"this_property": ["The learned potential PET-OMat, first guess at the structure, which DFT may not use (14 atoms): 10 s on 4 vCPUs (AMD EPYC).", "The learned potential PET-OMat, screening and relaxations of candidate slabs, 3 runs (at most 128 atoms): from 32 s (1 face) to 9.8 min (12 faces) on 16 vCPUs, summing to 12 min.", "r²SCAN relaxation in a fixed cell, 7 runs (cell with vacuum): from 9 s (14 atoms, 15 k-points, 4 steps) to 38 s (84 atoms, 4 k-points, 6 steps) on 16 vCPUs, summing to 2.7 min.", "r²SCAN relaxation in a fixed cell (14 atoms, 15 k-points, cell with vacuum, 5 steps): 20 s on 4 vCPUs (Intel Xeon).", "r²SCAN single point, 6 runs (cell with vacuum): from 12 s (28 atoms, 18 k-points) to 52 s (84 atoms, 6 k-points) on 16 vCPUs, summing to 2.1 min.", "r²SCAN single point, 10 runs: from 10 s (14 atoms, 54 k-points) to 33 s (28 atoms, 12 k-points, cell with vacuum) on 4 vCPUs (Intel Xeon), summing to 3.0 min.", "r²SCAN single point with band energies, 4 runs (cell with vacuum): from 27 s (28 atoms, 18 k-points, bands at 26 k-points) to 2.2 min (42 atoms, 12 k-points, bands at 21 k-points) on 16 vCPUs, summing to 4.3 min.", "r²SCAN single point with band energies, 2 runs (14 atoms, 30 k-points, bands at 1 k-point): 8 s each on 4 vCPUs (Intel Xeon).", "HSE06 single point with band energies (14 atoms, 30 k-points, bands at 1 k-point): 11 s on 16 vCPUs (AMD EPYC).", "HSE06 single point, 4 runs (cell with vacuum): from 14 s (14 atoms, 8 k-points) to 1.9 min (28 atoms, 8 k-points) on 16 vCPUs, summing to 3.2 min.", "Together these used 6.7 vCPU-hours.", "These runs were for 4 cuts of its faces together."]}}